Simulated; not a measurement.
{"formula": "Hf3MnPt12", "space_group": "P4/mmm", "property": "electric field gradients and quadrupole couplings", "method": {"name": "r²SCAN", "program": "dft", "known_error": "These runs use the DFT code's usual PAW data, as the ground state did."}, "notes": ["The gradients are for atoms at rest. Vzz is the tensor's principal value of largest size. A coupling is the size of eQVzz/h, for the isotope's tabulated quadrupole moment Q (Stone, IAEA, INDC(NDS)-0833, 2021). A site's number counts its element's sites in the structure's order.", "Spin–orbit coupling is left out, which can move the gradients at and beside Hf and Pt. In our tests it moved some heavy elements' by next to nothing, and Bi's in Bi₂Se₃ by over half.", "The gradients are those of the magnetic state, whose order, uneven filling of the orbitals or slight distortion can give a site a gradient or an asymmetry that the structure's symmetry forbids. Where it makes a site's atoms differ, the largest is given. An NQR line leaves out the hyperfine field of that order, which would split it.", "The remaining notes are on the crystal's structure and ground state.", "r²SCAN can give a metal moments that are too large, or that the real one lacks, and can choose the wrong order."], "caution": "Some of these results are doubtful; see the notes after them.", "values": {"sites": {"Hf1": {"Vzz_1e21_V_per_m2": null}, "Hf2": {"Vzz_1e21_V_per_m2": null}, "Mn": {"Vzz_1e21_V_per_m2": 0.47, "asymmetry": 0.0, "isotope": "55Mn", "quadrupole_coupling_size_MHz": 3.77, "highest_NQR_line_MHz": 1.13}, "Pt1": {"Vzz_1e21_V_per_m2": -8.86, "asymmetry": 0.0, "Vzz_axis": "along c"}, "Pt2": {"Vzz_1e21_V_per_m2": -1.83, "asymmetry": 0.0, "Vzz_axis": "along c"}, "Pt3": {"Vzz_1e21_V_per_m2": -9.19, "asymmetry": 0.0, "Vzz_axis": "along c"}, "Pt4": {"Vzz_1e21_V_per_m2": -8.19, "asymmetry": 0.05, "Vzz_axis": "at right angles to c"}, "Pt5": {"Vzz_1e21_V_per_m2": -5.83, "asymmetry": 0.31, "Vzz_axis": "at right angles to c"}}}, "structure": {"cell": {"a": 3.99, "c": 15.904}, "sites": [["Hf", "1a", 0, 0, 0], ["Hf", "2g", 0, 0, 0.2558], ["Mn", "1b", 0, 0, 0.5], ["Pt", "1c", 0.5, 0.5, 0], ["Pt", "1d", 0.5, 0.5, 0.5], ["Pt", "2h", 0.5, 0.5, 0.2511], ["Pt", "4i", 0, 0.5, 0.1259], ["Pt", "4i", 0, 0.5, 0.3772]], "relaxed_in": "r²SCAN", "starting_structure": "a calculated one from the Alexandria database"}, "ground_state": {"method": "r²SCAN", "program": "dft", "energy_above_hull_meV_per_atom": 0, "magnetic_order": "ferromagnetic", "kind_of_order_is_decided_in_this_method": false}, "notes_on_the_results": {"notes": ["In 10²¹ V/m², Vzz comes out as −0.36 (asymmetry 0.00) at Hf1 and −0.8 (asymmetry 0.00) at Hf2. That isn't given as a value, since it changes much with the k-points.", "At Pt1, a coarser mesh of k-points changes the gradient by 6%.", "At Pt2, a coarser mesh of k-points changes the gradient by 21%.", "At Pt3, a coarser mesh of k-points changes the gradient by 6%.", "At Pt5, a coarser mesh of k-points changes the gradient by 5%.", "By Löwdin's projections in the DFT code, Pt1's d orbitals hold 8.97 electrons, and dxy + dx²−y² − (dxz + dyz)/2 − dz² is −0.01, with z along the axis of Vzz; Pt3's d orbitals hold 8.97 electrons, and dxy + dx²−y² − (dxz + dyz)/2 − dz² is 0.00, with z along the axis of Vzz; Pt4's d orbitals hold 8.98 electrons, and dxy + dx²−y² − (dxz + dyz)/2 − dz² is 0.00, with z along the axis of Vzz. These counts move charge from anions to cations, so they compare only between sites with like neighbours, and to about 0.03 electron. A positive imbalance makes Vzz more positive, but uneven p orbitals, which aren't counted, often outweigh it.", "The gradient at Pt1, Pt2, Pt3, Pt4 and Pt5 is what is left of large parts that cancel.", "At Mn, a coarser mesh of k-points may change the gradient by up to a quarter, or by 0.04 × 10²¹ V/m² where it is small.", "We haven't compared a gradient at Pt1, Pt2, Pt3, Pt4 and Pt5 with measurement, so the known error doesn't cover it.", "The remaining notes are on the crystal's structure and ground state.", "The magnetic order is undecided, since the lowest states are too close to rank with confidence."]}, "run_times": {"this_property": ["r²SCAN single point with electric field gradients (16 atoms, 726 k-points, spin-polarised): 2.2 min on 16 vCPUs (Intel Xeon).", "r²SCAN single point with electric field gradients on a coarser k-mesh as a check (16 atoms, 392 k-points, spin-polarised): 7.7 min on 4 vCPUs (Intel Xeon).", "r²SCAN single point (16 atoms, 1,152 k-points, spin-polarised): 2.3 min on 16 vCPUs (AMD EPYC).", "Together these used 1.7 vCPU-hours."]}}